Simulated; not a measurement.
{"series": "The residual resistivity of nitrides with B on sites of N, about 12 for each 100 of all the crystal's sites", "what_changes": "the host", "about": "These values are gathered from the members' own records, and the series may have further members that aren't given here. A pair of members is compared in the methods that have both. The methods disagree on it if two put it in opposite orders, each by more than any stated margin, and it's otherwise too close to tell if one is within that margin. Signs are counted likewise. A percentage is null where the mean size is within the margin. Agreement between methods doesn't show that they're right.", "quantities": [{"quantity": "the residual resistivity, in µΩ·cm", "methods_and_checks": ["The Kubo–Greenwood formula on plane-wave DFT in VASP, with our own extrapolation from an added scattering rate η to none, in three random supercells of about 200 sites, with their atoms at rest after relaxations by a learned potential and then PBEsol. The cells' scatter leaves a value unsure by several per cent or more, in all the methods alike, so close members' order is unsure. We didn't calculate whether a crystal would hold so much disorder. We compared about 680 of our results with about 3 defects for each 100 sites, in PBEsol, with the dilute limit by another method and program, which they needn't match exactly. In hosts with ample carriers, about 530 defects with no spin gave a median of 0.99 times that limit, with four fifths between 0.78 and 1.22 times, and all between 0.3 and 2.5. Another 70 weak scatterers, whose limit is under 5 µΩ·cm, gave 0.8 to 2.3 times, and 34 that were run with spin 0.2 to 1.9. In semimetals and other hosts with few carriers, 46 gave 0.1 to 3.3 times. That leaves out the cases that we call unresolved and ten whose guests lay in another place, and no larger amount was compared. The functionals share these errors, so their spread is no bound on them. This method narrowly passed its lab check on crystals. r²SCAN (or PBEsol, for three with moments) was off by a factor of 1.32 on average, where our limit for passing is 1.35, against the measured residual resistivities of 21 crystals with 2 to 26% of vacancies or solutes. It gave 0.6 to 1.3 times the measured value, but 3.5 times for one nitride whose perfect crystal is unstable. It put in the right order all ten pairs that differ only in amount, and whose measured values differ by over 20%. None had interstitials or exchanged atoms, and none was of NiAl, TiN, Ru, Mo, Rh or Ir."], "members": [{"member": "HfN (rock salt), with 12.0 for each 100 of all its sites, which is 24% of its N sites", "r²SCAN": 25.7, "PBEsol": 28.4, "LDA": 28.8}, {"member": "Ta2N (anti-CdI2 type), with 12.1 for each 100 of all its sites, which is 36% of its N sites", "r²SCAN": 25.7, "PBEsol": 29.7, "LDA": 30.2}, {"member": "TiN (rock salt), with 12.0 for each 100 of all its sites, which is 24% of its N sites", "r²SCAN": 26.9, "PBEsol": 30.5, "LDA": 30.9}, {"member": "ZrN (rock salt), with 12.0 for each 100 of all its sites, which is 24% of its N sites", "r²SCAN": 29.8, "PBEsol": 32.8, "LDA": 32.9}], "agreement": {"margin": 2.0, "all methods": {"on_each_member's_sign": {"agree": 4, "disagree": 0}, "on_each_pair's_order": {"agree": 2, "disagree": 0, "too_close_to_tell": 4}}, "PBEsol against r²SCAN": {"on_each_member's_sign": {"agree": 4, "disagree": 0}, "on_each_pair's_order": {"agree": 3, "disagree": 0, "too_close_to_tell": 3}, "mean_difference": 3.32, "mean_absolute_difference_as_percent_of_the_mean_size": 12.3, "mean_absolute_difference_in_changes_between_members_as_percent_of_their_mean_size": 33.3}, "LDA against r²SCAN": {"on_each_member's_sign": {"agree": 4, "disagree": 0}, "on_each_pair's_order": {"agree": 2, "disagree": 0, "too_close_to_tell": 4}, "mean_difference": 3.67, "mean_absolute_difference_as_percent_of_the_mean_size": 13.6, "mean_absolute_difference_in_changes_between_members_as_percent_of_their_mean_size": 37.8}}}]}